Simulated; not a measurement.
{"formula": "VTeO4", "space_group": "P2_1/c", "property": "dielectric response", "method": {"name": "r²SCAN+U+rVV10 (U = 1 eV on V) finite displacements for the vibrations and the Born charges, by forces and Berry phases, and HSE06 perturbation theory for the electronic permittivity, at 0 K, in its magnetic order", "program": "dft", "known_error": "In our tests of this method on magnetic insulators in which HSE06 gave a value, most of them with a U, the electronic permittivity was typically 5% from the measured one (12 crystals, whose mean errors reached 10%), and the static one typically 7% (15, many measured at room temperature, whose mean errors reached 21%), but no tested crystal was made of layers or chains."}, "notes": ["Perturbation theory here doesn't take r²SCAN with spin, so the electronic permittivity is HSE06's, on the same structure.", "The indices and the reflectance, at normal incidence, hold well below the gap and above the vibrations, and the polarisability is by Clausius and Mossotti's relation. A single permittivity is a mean over directions, and the single index and the reflectance follow from the mean electronic permittivity. The principal indices are listed lowest first, and the birefringence is their spread.", "Tensors have x along a and y in the plane of a and b, and a Born tensor is that of the atom at its site's listed position, with a row for each direction of the field. An element's sites are numbered in the structure's order.", "The listed frequencies are harmonic, at Γ and transverse, with each degenerate set given once. Stability away from Γ wasn't calculated.", "The values leave out spin–orbit coupling.", "The remaining notes are on the crystal's structure and ground state.", "A real form can lie above another if it is made at high pressure or temperature. DFT can also misrank two forms, as r²SCAN puts rutile above anatase, and hcp Co above bcc.", "r²SCAN+U+rVV10 can choose the wrong magnetic order, or give one to a crystal that really has none.", "A U can give moments to a compound with one d electron that really has none, as it does the metal SrVO₃, and VO₂, whose ions really pair."], "caution": "The crystal's structure or ground state is in some doubt; see the notes after the results.", "values": {"static_permittivity": 11.8, "electronic_permittivity": 4.47, "ionic_permittivity": 7.31, "refractive_index": 2.12, "principal_refractive_indices": [2.043, 2.129, 2.171], "birefringence": 0.127, "reflectance_below_the_gap": 0.128, "electronic_polarisability_Å3_per_formula_unit": 9.94, "static_permittivity_tensor": [[7.14, 0, -0.7], [0, 17.1, 0], [-0.7, 0, 11.1]], "electronic_permittivity_tensor": [[4.23, 0, -0.17], [0, 4.53, 0], [-0.17, 0, 4.65]], "born_charges_e": [{"site": "V", "mean": 3.95, "tensor": [[4.32, -0.11, -0.24], [0.04, 3.25, -0.68], [-0.24, 0.03, 4.29]]}, {"site": "Te", "mean": 4.37, "tensor": [[3.54, 0.03, -0.2], [1.13, 5.27, -0.07], [-0.3, 0.29, 4.28]]}, {"site": "O1", "mean": -1.92, "tensor": [[-3.53, -0.04, 0.28], [0.04, -0.89, -0.12], [0.28, -0.05, -1.35]]}, {"site": "O2", "mean": -1.92, "tensor": [[-1.66, 0, 0.69], [0.31, -1.19, -0.58], [1.34, -0.44, -2.92]]}, {"site": "O3", "mean": -2.25, "tensor": [[-1.47, 0.47, -0.18], [1.04, -2.91, -0.23], [-0.34, -0.48, -2.38]]}, {"site": "O4", "mean": -2.22, "tensor": [[-1.21, 0.48, -0.35], [0.36, -3.53, 0.11], [-0.74, 0.16, -1.92]]}], "infrared_active_frequencies_cm-1": [75, 85, 117, 156, 172, 188, 191, 208, 220, 224, 247, 262, 273, 306, 320, 337, 345, 380, 401, 442, 464, 489, 498, 525, 558, 591, 615, 693, 727, 751, 754, 903, 915], "permittivity_that_each_adds": [0.22, 0.02, 0.07, 2.0, 0.54, 0.08, 0.02, 0.16, 0.2, 0.09, 0.08, 0.0, 0.1, 0.01, 0.02, 0.06, 0.05, 0.39, 0.02, 1.0, 0.22, 0.27, 0.4, 0.03, 0.57, 0.09, 0.02, 0.02, 0.01, 0.32, 0.0, 0.0, 0.22], "other_optical_frequencies_cm-1": [60, 67, 88, 110, 143, 159, 174, 192, 196, 206, 212, 218, 229, 232, 262, 278, 305, 320, 345, 349, 381, 400, 480, 493, 493, 514, 584, 605, 647, 665, 671, 745, 758, 765, 902, 913], "highest_polar_longitudinal_frequency_cm-1": 1003}, "structure": {"cell": {"a": 4.27, "b": 13.406, "c": 5.423, "beta": 91.14}, "sites": [["V", "4e", 0.1684, 0.1597, 0.1642], ["Te", "4e", 0.4538, 0.6096, 0.8558], ["O", "4e", 0.2118, 0.6638, 0.3266], ["O", "4e", 0.2465, 0.0797, 0.8762], ["O", "4e", 0.2939, 0.2223, 0.4835], ["O", "4e", 0.3169, 0.0466, 0.3704]], "relaxed_in": "r²SCAN+U+rVV10 (U = 1 eV on V)", "starting_structure": "a measured one from the Crystallography Open Database"}, "ground_state": {"method": "r²SCAN+U+rVV10", "program": "dft", "energy_above_hull_meV_per_atom": 15, "magnetic_order": "ferromagnetic", "kind_of_order_is_decided_in_this_method": false}, "notes_on_the_results": {"notes": ["Light that passes straight through the layers has indices of 2.129 and 2.157, which differ by 0.028.", "For a field straight across the layers the static permittivity is 7.11. Of the 7.31 that the ions add to the mean permittivity, 2.00 comes from the vibration at 156 cm⁻¹ (kinetic energy 40% Te, 38% O and 21% V) and 1.00 from that at 442 cm⁻¹ (71% O and 28% V). The lowest vibration that adds 0.1 or more is at 75 cm⁻¹ (69% Te and 22% O), and adds 0.22. The polar vibrations' mean frequency, weighted by what each adds and taken over inverse squares, is 202 cm⁻¹.", "The lowest optical vibration's kinetic energy is 54% Te, 24% O and 22% V, and the highest one's 78% O and 21% V.", "The structure's symmetry forbids piezoelectricity.", "For comparison, the crystal was relaxed again and calculated wholly in PBEsol, with a U of 2.4 eV on V, without dispersion forces. Its volume there is 2.3% larger. Its gap on the k-mesh is then 1.84 eV. That gives a mean electronic permittivity of 5.16 and a static one of 12.8, with the lowest vibration at 57 cm⁻¹. That relaxation, and any run in PBEsol with phonons or Berry phases, count in this record's times, but not in its values.", "The remaining notes are on the crystal's structure and ground state.", "The crystal lies 15 meV per atom above another structure of this formula, one from the Materials Project in space group P2_1/c too but with its atoms arranged differently.", "The magnetic order is undecided, since the lowest states are too close to rank with confidence.", "The gap depends on the order: in r²SCAN+U+rVV10 and on the same k-points, another state, with opposed spins and no net moment, has a gap that is 0.13 eV wider."]}, "run_times": {"this_property": ["r²SCAN+U+rVV10 finite-difference Γ-point phonons with their ground state (24 atoms, 60 k-points, spin-polarised): 13 min on 16 vCPUs (Intel Xeon).", "r²SCAN+U+rVV10 single point with Berry-phase polarisation, 37 runs (24 atoms, 126 k-points, spin-polarised): 29 s to 1.9 min each on 16 vCPUs, summing to 47 min.", "HSE06 single point (24 atoms, 16 k-points, spin-polarised): 4.8 min on 16 vCPUs (Intel Xeon).", "HSE06 DFPT permittivity and Born charges with their ground state (24 atoms, 16 k-points, further k-points of its own for the field's response, spin-polarised): 9.1 min on 32 vCPUs (Intel Xeon).", "PBEsol+U single point, 4 runs (24 atoms, spin-polarised): from 15 s (18 k-points, light settings) to 26 s (36 k-points) on 4 vCPUs (AMD EPYC), summing to 78 s.", "PBEsol+U search for the lowest filling of the orbitals, 2 runs (24 atoms, spin-polarised, light settings): 14 s (10 k-points) and 46 s (12 k-points) on 4 vCPUs (AMD EPYC).", "PBEsol+U relaxation, 2 runs (24 atoms, spin-polarised): 18 s (120 k-points, 2 steps) and 32 s (36 k-points, 11 steps) on 16 vCPUs (AMD EPYC).", "PBEsol+U single point with band energies, 3 runs (24 atoms, 120 k-points, spin-polarised): from 17 s (bands at 20 k-points) to 26 s (bands at 81 k-points) on 16 vCPUs (AMD EPYC), summing to 67 s.", "PBEsol+U DFPT Γ-point phonons, permittivity and Born charges with their ground state (24 atoms, 60 k-points, further k-points of its own for the field's response, spin-polarised): 5.2 min on 16 vCPUs (Intel Xeon).", "Together these used 24 vCPU-hours."]}}